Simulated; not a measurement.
{"formula": "Y2Ta2C3", "space_group": "C2/m", "property": "optical response and colour of a metal", "method": {"name": "r²SCAN", "program": "dft", "known_error": "In our tests on 21 metals, its reflectance near 633 nm missed the measured one by 4 percentage points in the median, but by 19 to 28 in copper, TiN and AuAl₂, and in an earlier test by 38 in VN."}, "notes": ["The spectrum is that of independent particles, without local fields or spin–orbit coupling. The free electrons' damping isn't calculated, but taken as 0.1 eV. The transitions between bands are smeared by 0.1 eV, and their lifetimes, which would smooth peaks and dips, are left out.", "A reflectance is a flat surface's at normal incidence, and the colour is that of its mirror reflection in daylight. They and ε are means over polarisations. The film is free-standing and has that mean ε, and the sunlight is AM1.5G. The sphere is far smaller than the wavelength, and a value for a range is a mean over photon energy.", "The lowest plasmon is taken as the first energy at which ε₁ rises through zero with an ε₂ under 2, or under 5 if that zero is sharp. The strongest peak of energy loss can lie far higher. Over 8 eV ε₁ often grazes zero, so the plasmon can be many eV wide, and another zero could have counted. Its energy hasn't been tested against measurement."], "structure": {"cell": {"a": 11.727, "b": 3.388, "c": 5.784, "beta": 108.68}, "sites": [["Y", "4i", 0.3892, 0, 0.1662], ["Ta", "4i", 0.1482, 0, 0.334], ["C", "2a", 0, 0, 0], ["C", "4i", 0.2546, 0, 0.7291]], "relaxed_in": "r²SCAN", "starting_structure": "a calculated one from the Alexandria database"}, "values": {"unscreened_plasma_energy_of_free_electrons_eV": 3.23, "least_unscreened_plasma_energy_over_polarisations_eV": 2.09, "polarisation_of_plasmon_and_onset": "in the direction in which the crystal conducts best", "lowest_plasmon_eV": 16.88, "interband_onset_eV": null, "reflectance_percent": {"450 nm": 37, "550 nm": 42, "633 nm": 47, "650 nm": 47}, "permittivity_at_633_nm": {"ε1": 2.4, "ε2": 15}, "interband_ε2": {"0.5 eV": 13, "0.75 eV": 19, "1 eV": 23, "1.25 eV": 21, "1.5 eV": 18, "2 eV": 14, "3 eV": 8.2, "5 eV": 7.0}, "colour_CIELAB": {"L*": 71, "a*": 3, "b*": 7, "C*": 7}, "sunlight_absorbed_by_an_opaque_piece_percent": 53, "daylight_through_a_10_nm_film_percent": 35, "width_of_hyperbolic_range_eV": 0.0, "absorption_of_a_small_sphere_in_water_um2_per_um3": {"400 to 700 nm": 18, "700 to 1350 nm": 6.3}, "mean_interband_ε2_from_800_to_2500_nm": 20}, "ground_state": {"method": "r²SCAN", "program": "dft", "energy_above_hull_meV_per_atom": 1, "magnetic_order": "none"}, "notes_on_the_results": {"notes": ["The free electrons' plasma energy is 3.23 eV (4.4 along b, 2.8 nearly perpendicular to the bc plane and 2.1 at 8° from c). The plasmon is given for light polarised in the direction in which the crystal conducts best. That polarisation's ε₁ first rises through zero at 1.21 eV, but with an ε₂ of 19 that is too damped to count as a plasmon. The lowest zero that is sharp, or has little loss, is the plasmon at 16.88 eV.", "Up to 8 eV, the mean ε₂ of the transitions between bands has a local peak of 24 at 1.0 eV. For light polarised in the direction in which the crystal conducts best, the ε₂ of the transitions between bands is already over 1 at 0.3 eV, the lowest energy that is looked at, so no onset is given. A clear window, in which it stays under 1 just above the plasmon, is looked for only where the plasmon lies under 5 eV.", "At 633 nm, by axis, ε is −0.97 + 13i along b, 1.2 + 17i at 3° from a and 6.9 + 15i nearly perpendicular to the ab plane. Depending on the polarisation, the reflectance runs from 44 to 49%, a contrast of 5 points.", "The absorption of a small sphere of it in water has no strong, clear peak between 0.5 and 5 eV, but rises to 45 μm² per μm³ by 5 eV. The sphere's plasmon needs ε₁ near −3.5 and a small ε₂.", "From 6.00 eV to 7.27 eV, ε₁ is negative for one polarisation and positive for another, and that is the widest of several such stretches. But to count as hyperbolic it has to be larger in size than ε₂ in both, and no such range is 0.05 eV wide. Within that stretch it comes nearest at 6.56 eV, where ε is −1.5 + 5.9i along b and 3.0 + 7.3i along c."]}, "run_times": {"this_property": ["r²SCAN single point with independent-particle optics (7 atoms, 600 k-points, 54 empty bands, k·p interpolation between the k-points): 19 min on 4 vCPUs (AMD EPYC)."]}}